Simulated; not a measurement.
{"fragment": "SiCl", "formula": "SiCl", "face": "Ru(0001)", "about": "Part of a network of reactions for the thermal atomic layer deposition of Ru on itself. The slab was cut from the crystal at rev-vdW-DF2's lattice (a = 2.711, c = 4.276 Å), and is 6.4 Å thick, with its lowest 50% of atoms held. In rev-vdW-DF2's tests of this slab with Cl, CO and an adatom, a finer k-mesh than the energies' moved an energy of adsorption by up to 0.01 eV (0.5%), a wider cell (where the site was the same) by 0.01 eV (0.6%), and more held layers by 0.07 eV (3.3%), where the percentages are of those energies' mean size.", "method": "Plane-wave PAW DFT. rev-vdW-DF2 made the structures and vibrations, from starts that learned potentials proposed, and r²SCAN+rVV10, optB88-vdW and RPBE are single points on those structures. optB88-vdW is close kin to rev-vdW-DF2, so their agreement shows little, and RPBE has no dispersion, so it binds large fragments too weakly. A star marks what is adsorbed. Each fragment is alone in its cell on a clean face, where a film that grows is crowded and rough. Energies are electronic, with no zero-point energy unless they say so. The slab is Ru64, with its lowest 32 atoms held, in a cell of 1.02 nm² by 22.5 Å, with a dipole correction. Its k-mesh is 2×2 shifted for structures and 3×3 shifted for energies, which are extrapolated from a Gaussian smearing of 0.2 eV. Each energy had a search for lower electronic states. rev-vdW-DF2's also tested for a magnet, and the other methods have spin only where it found one. Free molecules and solids were relaxed in rev-vdW-DF2 too, in cells and meshes of their own, and each method has one cutoff for them and the slab. Atoms count as bonded within 1.22 times the sum of their covalent radii plus 0.1 Å, and hollows of different stacking aren't told apart. Wavenumbers are with the slab held still, so by the reduced mass the stretch of a bond to one of its atoms is too low, by up to about half where that atom is much the lighter.", "search": "The learned potential PET-MAD relaxed 40 starts, which were made by docking it at random sites. It then tried 16 changes to the lowest. Another learned potential relaxed 48 more starts. DFT relaxed 3 of the proposed structures.", "known_errors": ["Against 9 binding energies of H, O and small molecules on Ru, Rh and Ir, derived from measurements, the mean absolute error was 0.33 eV (29% of the mean size) in rev-vdW-DF2, 0.49 (43%) in r²SCAN+rVV10, 0.33 (29%) in optB88-vdW and 0.29 (25%) in RPBE. In rev-vdW-DF2, all of them were too strong. RPBE's error is mostly that of NH₃ and two alkanes, which it binds too weakly or not at all. In rev-vdW-DF2, 7 differences between them of over 0.2 eV (0.61 on average) were 25% off, and 100% had the right sign. So rev-vdW-DF2 missed our pass mark (0.2 eV and 25%, with differences under 50% off and 85% right in sign). Trends between faces are barely tested. No measured case had a halogen, a precursor or a large ligand, or was on Mo or a compound.", "A random 75 early fragments were searched again, about three times as hard and from another seed. In rev-vdW-DF2 that found a state over 0.1 eV lower (3% of a mean formation energy) in 6 of them, by at most 0.8 eV. The larger ones among them had had about 50 to 65 starts on PET-MAD, where later ones have 112."], "first_starts_that_became_something_else_on_PET-MAD": {"Cl* + Si*": 13}, "formation_energy_eV": {"reaction": "SiH4(g) + HCl(g) → SiCl* + 2.5 H2(g)", "rev-vdW-DF2": -2.64, "r²SCAN+rVV10": -2.81, "optB88-vdW": -2.56, "RPBE": -2.1, "range": "0.71 eV, 28% of their mean size (0.25 eV without RPBE)", "signs": "agree"}, "in_rev-vdW-DF2": {"bonded": "Si to 3 Ru", "bonds_to_the_slab_Å": {"Si1–Ru(s)": [2.37, 2.37, 2.37]}, "own_bonds_Å": {"Si1–Cl2": 2.06}, "bader_charge_e": 0.38, "bader_charges_e": {"Si1": 1.1, "Cl2": -0.72}, "work_function_eV": {"clean": 5.3, "with_it": 5.4}, "d_band_centre_of_the_bonded_atoms_when_clean_eV": -1.46, "largest_move_of_a_slab_atom_Å": 0.1, "wavenumbers_cm-1": "55 56 193 195 215 587", "poses_and_their_eV_above_it_on_the_structures_mesh": [["Si to 3 Ru", 0.0], ["Si to 3 Ru", 0.14], ["Si to 3 Ru; Cl to 1 Ru", 0.39]], "structure_Å": "Si1 0.00 0.00 1.74; Cl2 0.01 0.00 3.80; Ru(s) -1.43 -0.83 0.05; Ru(s) 0.00 1.65 0.05; Ru(s) 1.43 -0.83 0.04"}, "run_times": ["a search for a fragment's poses with the learned potential PET-MAD (66 atoms): 122 s on 16 vCPUs (Intel Xeon).", "relaxations with a learned potential, and not DFT (66 atoms): 7 s on one shared H100.", "rev-vdW-DF2 relaxation of a slab, 4 runs (64 to 66 atoms): 29 to 135 s each on 16 vCPUs (AMD EPYC, Intel Xeon).", "rev-vdW-DF2 single point on a slab, with a search for lower electronic states, 3 runs (64 to 66 atoms): 16 to 310 s each on 16 vCPUs (AMD EPYC).", "r²SCAN+rVV10 single point on a slab, with a search for lower electronic states, 2 runs (64 to 66 atoms): 130 to 417 s each on 16 vCPUs (AMD EPYC, Intel Xeon).", "optB88-vdW single point on a slab, with a search for lower electronic states, 2 runs (64 to 66 atoms): 32 to 62 s each on 16 vCPUs (AMD EPYC).", "RPBE single point on a slab, with a search for lower electronic states, 2 runs (64 to 66 atoms): 24 to 40 s each on 16 vCPUs (AMD EPYC, Intel Xeon).", "rev-vdW-DF2 force constants of an adsorbate by finite differences in the DFT code (66 atoms): 112 s on 16 vCPUs (AMD EPYC)."]}